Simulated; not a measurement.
{"material": "Fe(110) on Pd₂Si(11−21) (Fe₂P structure)", "family": "metal films on silicides and a germanide", "design": {"metal": "Fe(110)", "substrate": "Pd2Si(11-21)"}, "interface": "Fe(110) on Pd₂Si(11−21) (Fe₂P structure)", "metal_structure": "bcc", "model": "A clean film on a clean face, at 0 K. It is strained to a common cell with at least six of its atoms to a layer, and never to a smaller one or a multiple of that, even where the two lattices match, so it usually meets the face at many different sites. The work of adhesion is the work to part them, or twice the metal's surface energy if that is less. The contact angle follows from it by the Young–Dupré equation.", "method": "r²SCAN+rVV10 with PAW at 450 eV, in the DFT code. The learned potential PET-MAD searched for the face's reconstruction and the film's placing, and DFT relaxed the lowest that it found, with the ceramic's lower half held and the film's outer layers rigid. There is no dipole correction. Each material's crystal and surface energy, and an insulator's band edges, were calculated once beforehand, and aren't among this design's timed runs.", "check_against_measurements": {"summary": "No measurement of wetting was found for these crystals, so the values are unchecked. On insulating oxides and halides, the same method's changes were 0.73 J/m² off, against 0.84 for predicting none.", "properties": {}}, "known_limit": "The work to part is the strained film's, while the metal's surface energy is the unstrained one. The contact angle, the cap on the work of adhesion and any interface energy therefore mix the two, and may be biased where the strain changes the film's area by over 5%, as it does in this cell. The size of that bias wasn't calculated.", "warnings": ["PET-MAD has no spin and distorts iron films, so this placing is little better than random. A defect left in the film can lower the work by about 0.25 J/m².", "The pair was screened for reactions by a potential with no spin, which can miss this metal's."], "work_of_adhesion_J_per_m2": 3.8, "work_to_part_J_per_m2": 3.8, "work_to_part_before_sides_relax_J_per_m2": 4.09, "work_to_part_by_PET_MAD_J_per_m2": 3.7, "given_back_as_sides_relax_J_per_m2": {"film": 0.09, "ceramic": 0.2}, "contact_angle_degrees": 70, "metal_surface_energy_J_per_m2": 2.84, "ceramic_surface_energy_mean_of_both_faces_J_per_m2": 1.76, "first_layer_above_highest_ceramic_atom_angstrom": 1.8, "first_layer_to_nearest_ceramic_atom": {"Fe–Si": {"least_angstrom": 2.27, "mean_angstrom": 2.67, "film_atoms": 17, "film_atoms_near_the_least": 9, "near_means_within_angstrom": 0.35}, "Fe–Pd": {"least_angstrom": 2.49, "mean_angstrom": 2.65, "film_atoms": 17, "film_atoms_near_the_least": 17, "near_means_within_angstrom": 0.35}}, "in_the_top_angstrom_of_a_cell_of_the_bare_face": "3 Si and 6 Pd", "area_angstrom2": 106.2, "film_principal_strains": [0.0496, 0.0333], "angle_as_laid_between_film_shortest_in_plane_bond_and_face_shortest_repeat_degrees": 9.6, "k_mesh": [4, 2, 1], "crystals": ["Pd₂Si is indexed in P-62m, with a = 6.460 Å, c = 3.479 Å, as DFT relaxed it. It started from the Crystallography Open Database's entry 9017376, which PET-MAD relaxed first."], "structure_relaxed_by_PET_MAD": {"cell_angstrom": [[-1.195, 7.239, 0.0], [-14.675, 0.0, 0.0], [0.0, 0.0, 26.326]], "elements": ["Si", "Si", "Pd", "Pd", "Pd", "Pd", "Pd", "Pd", "Pd", "Pd", "Pd", "Pd", "Pd", "Pd", "Si", "Si", "Si", "Si", "Si", "Si", "Pd", "Pd", "Pd", "Pd", "Pd", "Pd", "Pd", "Pd", "Pd", "Pd", "Pd", "Pd", "Si", "Si", "Si", "Si", "Si", "Si", "Pd", "Pd", "Pd", "Pd", "Pd", "Pd", "Pd", "Pd", "Pd", "Pd", "Pd", "Pd", "Si", "Si", "Si", "Si", "Si", "Si", "Pd", "Pd", "Pd", "Pd", "Pd", "Pd", "Pd", "Pd", "Pd", "Pd", "Pd", "Pd", "Si", "Si", "Si", "Si", "Fe", "Fe", "Fe", "Fe", "Fe", "Fe", "Fe", "Fe", "Fe", "Fe", "Fe", "Fe", "Fe", "Fe", "Fe", "Fe", "Fe", "Fe", "Fe", "Fe", "Fe", "Fe", "Fe", "Fe", "Fe", "Fe", "Fe", "Fe", "Fe", "Fe", "Fe", "Fe", "Fe", "Fe", "Fe", "Fe", "Fe", "Fe", "Fe", "Fe", "Fe", "Fe", "Fe", "Fe", "Fe", "Fe", "Fe", "Fe", "Fe", "Fe", "Fe", "Fe", "Fe", "Fe", "Fe", "Fe", "Fe", "Fe", "Fe", "Fe", "Fe", "Fe", "Fe", "Fe", "Fe", "Fe", "Fe", "Fe"], "positions_angstrom": [[-2.716, 5.429, 5.525], [-10.053, 5.429, 5.525], [-1.208, 7.215, 5.5], [-8.545, 7.215, 5.5], [-5.595, 2.074, 5.972], [-12.932, 2.074, 5.972], [-5.034, 4.941, 5.963], [-12.371, 4.941, 5.963], [-2.824, 3.063, 5.966], [-10.161, 3.063, 5.966], [-2.591, 0.247, 6.527], [-9.928, 0.247, 6.527], [-7.85, 4.726, 6.533], [-15.187, 4.726, 6.533], [-0.731, 2.037, 6.469], [-8.068, 2.037, 6.469], [-6.381, 6.849, 6.421], [-13.719, 6.849, 6.421], [-4.485, 3.353, 7.716], [-11.822, 3.353, 7.716], [-2.925, 5.198, 7.933], [-10.262, 5.198, 7.933], [-7.305, 0.107, 8.315], [-14.642, 0.107, 8.315], [-6.812, 2.895, 8.343], [-14.149, 2.895, 8.343], [-4.584, 0.98, 8.31], [-11.921, 0.98, 8.31], [-2.254, 2.586, 8.727], [-9.591, 2.586, 8.727], [-5.613, 5.437, 8.727], [-12.95, 5.437, 8.727], [-3.669, 7.206, 8.978], [-11.006, 7.206, 8.978], [-0.825, 4.793, 8.978], [-8.162, 4.793, 8.978], [-6.202, 1.325, 10.105], [-13.53, 1.405, 10.188], [-4.576, 3.188, 10.227], [-11.919, 3.264, 10.236], [-2.773, 5.292, 10.691], [-10.22, 5.402, 10.723], [-1.129, 0.873, 10.757], [-8.536, 0.911, 10.746], [-7.505, 6.219, 10.698], [-14.832, 6.286, 10.748], [-7.264, 3.44, 11.087], [-14.622, 3.508, 11.075], [-3.904, 0.532, 11.06], [-11.332, 0.645, 11.084], [-5.276, 5.252, 11.199], [-12.613, 5.366, 11.303], [-2.422, 2.885, 11.28], [-9.762, 2.959, 11.275], [-1.635, 6.739, 13.124], [-8.884, 6.84, 13.598], [-6.236, 1.173, 12.5], [-13.668, 1.462, 12.761], [-4.361, 3.203, 13.141], [-11.802, 3.704, 13.114], [-3.946, 6.037, 13.092], [-11.236, 6.458, 13.197], [-1.691, 4.31, 13.131], [-9.04, 4.461, 13.078], [-6.598, 5.69, 13.214], [-13.964, 5.981, 13.324], [-1.906, 1.532, 13.269], [-8.876, 1.753, 13.344], [-6.871, 3.24, 13.594], [-14.189, 3.605, 13.882], [-4.175, 0.751, 13.657], [-11.352, 1.338, 13.453], [-15.36, 4.984, 15.476], [-17.544, 6.955, 15.257], [-20.079, 6.522, 15.434], [-22.615, 5.803, 15.427], [-24.948, 4.96, 15.3], [-27.428, 4.986, 15.406], [-16.671, 9.62, 15.448], [-19.25, 9.137, 15.485], [-22.054, 8.433, 15.171], [-24.698, 7.5, 15.553], [-27.312, 7.381, 15.336], [-15.201, 7.423, 15.21], [-17.98, 4.504, 15.315], [-20.421, 4.112, 15.339], [-24.13, 10.575, 15.462], [-26.312, 9.648, 15.34], [-28.76, 9.595, 15.332], [-13.996, 3.818, 16.941], [-16.245, 6.351, 17.05], [-18.602, 5.8, 17.064], [-21.133, 5.255, 17.174], [-23.676, 4.772, 17.206], [-26.173, 3.812, 16.888], [-15.401, 8.643, 17.095], [-17.924, 8.264, 17.092], [-20.664, 8.018, 17.064], [-23.03, 7.362, 17.074], [-26.128, 6.19, 16.976], [-28.572, 6.295, 16.928], [-17.754, 10.89, 17.004], [-20.202, 10.531, 17.02], [-22.566, 9.888, 17.031], [-25.086, 9.311, 17.218], [-27.576, 8.718, 17.161], [-15.376, 4.625, 18.807], [-17.454, 6.754, 18.807], [-19.973, 6.329, 18.807], [-22.492, 5.903, 18.807], [-25.012, 5.477, 18.807], [-27.531, 5.051, 18.807], [-17.012, 9.31, 18.807], [-19.531, 8.884, 18.807], [-22.051, 8.458, 18.807], [-24.57, 8.032, 18.807], [-27.089, 7.606, 18.807], [-14.934, 7.18, 18.807], [-17.895, 4.2, 18.807], [-20.414, 3.774, 18.807], [-24.128, 10.587, 18.807], [-26.648, 10.161, 18.807], [-29.167, 9.736, 18.807], [-14.337, 3.561, 20.826], [-16.415, 5.69, 20.826], [-18.934, 5.264, 20.826], [-21.453, 4.838, 20.826], [-23.973, 4.412, 20.826], [-26.492, 3.986, 20.826], [-15.973, 8.245, 20.826], [-18.492, 7.819, 20.826], [-21.012, 7.393, 20.826], [-23.531, 6.967, 20.826], [-26.051, 6.542, 20.826], [-28.57, 6.116, 20.826], [-18.051, 10.374, 20.826], [-20.57, 9.948, 20.826], [-23.09, 9.522, 20.826], [-25.609, 9.097, 20.826], [-28.128, 8.671, 20.826]]}, "structure_relaxed_by_DFT": {"cell_angstrom": [[-1.195, 7.239, 0.0], [-14.675, 0.0, 0.0], [0.0, 0.0, 26.326]], "elements": ["Si", "Si", "Pd", "Pd", "Pd", "Pd", "Pd", "Pd", "Pd", "Pd", "Pd", "Pd", "Pd", "Pd", "Si", "Si", "Si", "Si", "Si", "Si", "Pd", "Pd", "Pd", "Pd", "Pd", "Pd", "Pd", "Pd", "Pd", "Pd", "Pd", "Pd", "Si", "Si", "Si", "Si", "Si", "Si", "Pd", "Pd", "Pd", "Pd", "Pd", "Pd", "Pd", "Pd", "Pd", "Pd", "Pd", "Pd", "Si", "Si", "Si", "Si", "Si", "Si", "Pd", "Pd", "Pd", "Pd", "Pd", "Pd", "Pd", "Pd", "Pd", "Pd", "Pd", "Pd", "Si", "Si", "Si", "Si", "Fe", "Fe", "Fe", "Fe", "Fe", "Fe", "Fe", "Fe", "Fe", "Fe", "Fe", "Fe", "Fe", "Fe", "Fe", "Fe", "Fe", "Fe", "Fe", "Fe", "Fe", "Fe", "Fe", "Fe", "Fe", "Fe", "Fe", "Fe", "Fe", "Fe", "Fe", "Fe", "Fe", "Fe", "Fe", "Fe", "Fe", "Fe", "Fe", "Fe", "Fe", "Fe", "Fe", "Fe", "Fe", "Fe", "Fe", "Fe", "Fe", "Fe", "Fe", "Fe", "Fe", "Fe", "Fe", "Fe", "Fe", "Fe", "Fe", "Fe", "Fe", "Fe", "Fe", "Fe", "Fe", "Fe", "Fe", "Fe"], "positions_angstrom": [[-2.716, 5.429, 5.525], [-10.053, 5.429, 5.525], [-1.208, 7.215, 5.5], [-8.545, 7.215, 5.5], [-5.595, 2.074, 5.972], [-12.932, 2.074, 5.972], [-5.034, 4.941, 5.963], [-12.371, 4.941, 5.963], [-2.824, 3.063, 5.966], [-10.161, 3.063, 5.966], [-2.591, 0.247, 6.527], [-9.928, 0.247, 6.527], [-7.85, 4.726, 6.533], [-15.187, 4.726, 6.533], [-0.731, 2.037, 6.469], [-8.068, 2.037, 6.469], [-6.381, 6.849, 6.421], [-13.719, 6.849, 6.421], [-4.485, 3.353, 7.716], [-11.822, 3.353, 7.716], [-2.925, 5.198, 7.933], [-10.262, 5.198, 7.933], [-7.305, 0.107, 8.315], [-14.642, 0.107, 8.315], [-6.812, 2.895, 8.343], [-14.149, 2.895, 8.343], [-4.584, 0.98, 8.31], [-11.921, 0.98, 8.31], [-2.254, 2.586, 8.727], [-9.591, 2.586, 8.727], [-5.613, 5.437, 8.727], [-12.95, 5.437, 8.727], [-3.669, 7.206, 8.978], [-11.006, 7.206, 8.978], [-0.825, 4.793, 8.978], [-8.162, 4.793, 8.978], [-6.178, 1.331, 10.146], [-13.505, 1.438, 10.177], [-4.572, 3.2, 10.218], [-11.903, 3.287, 10.179], [-2.721, 5.261, 10.742], [-10.155, 5.37, 10.826], [-1.134, 0.899, 10.7], [-8.502, 0.883, 10.738], [-7.482, 6.208, 10.72], [-14.782, 6.316, 10.678], [-7.259, 3.397, 11.13], [-14.596, 3.507, 11.077], [-3.936, 0.512, 11.083], [-11.332, 0.687, 11.136], [-5.258, 5.243, 11.199], [-12.627, 5.346, 11.232], [-2.465, 2.814, 11.303], [-9.755, 2.935, 11.217], [-1.766, 6.576, 12.607], [-9.131, 6.588, 12.921], [-6.357, 1.035, 12.646], [-13.824, 1.361, 12.777], [-4.348, 3.003, 13.18], [-11.737, 3.46, 13.019], [-3.943, 5.826, 13.227], [-11.456, 6.253, 13.202], [-1.674, 4.126, 13.189], [-9.077, 4.273, 13.235], [-6.632, 5.489, 13.232], [-14.188, 5.945, 13.286], [-1.984, 1.292, 13.258], [-9.291, 1.563, 13.269], [-6.863, 3.105, 13.574], [-14.065, 3.6, 13.616], [-4.254, 0.533, 13.601], [-11.646, 1.073, 13.592], [-15.033, 4.767, 15.526], [-17.005, 6.925, 15.321], [-19.556, 6.571, 15.53], [-22.216, 6.24, 15.422], [-24.674, 5.597, 15.366], [-27.186, 5.072, 15.344], [-16.588, 9.476, 15.35], [-19.119, 9.151, 15.454], [-21.61, 8.786, 15.345], [-24.06, 8.133, 15.403], [-26.585, 7.629, 15.545], [-14.504, 7.317, 15.422], [-17.592, 4.426, 15.393], [-20.076, 4.09, 15.383], [-23.81, 10.845, 15.536], [-26.262, 10.228, 15.347], [-28.741, 9.776, 15.376], [-13.923, 3.682, 17.35], [-16.041, 5.879, 17.357], [-18.552, 5.461, 17.376], [-21.087, 5.058, 17.357], [-23.61, 4.607, 17.386], [-26.1, 4.121, 17.324], [-15.581, 8.403, 17.342], [-18.086, 8.001, 17.341], [-20.644, 7.629, 17.362], [-23.142, 7.163, 17.399], [-25.628, 6.662, 17.397], [-28.164, 6.247, 17.352], [-17.661, 10.558, 17.338], [-20.192, 10.176, 17.351], [-22.688, 9.712, 17.35], [-25.208, 9.249, 17.348], [-27.738, 8.815, 17.36], [-14.989, 4.796, 19.308], [-17.067, 6.926, 19.308], [-19.587, 6.5, 19.308], [-22.106, 6.074, 19.308], [-24.625, 5.648, 19.308], [-27.145, 5.222, 19.308], [-16.626, 9.481, 19.308], [-19.145, 9.055, 19.308], [-21.664, 8.629, 19.308], [-24.184, 8.203, 19.308], [-26.703, 7.777, 19.308], [-14.548, 7.352, 19.308], [-17.509, 4.371, 19.308], [-20.028, 3.945, 19.308], [-23.742, 10.758, 19.308], [-26.262, 10.332, 19.308], [-28.781, 9.907, 19.308], [-13.951, 3.732, 21.327], [-16.028, 5.861, 21.327], [-18.548, 5.435, 21.327], [-21.067, 5.009, 21.327], [-23.586, 4.584, 21.327], [-26.106, 4.158, 21.327], [-15.587, 8.416, 21.327], [-18.106, 7.99, 21.327], [-20.626, 7.564, 21.327], [-23.145, 7.139, 21.327], [-25.664, 6.713, 21.327], [-28.184, 6.287, 21.327], [-17.665, 10.545, 21.327], [-20.184, 10.12, 21.327], [-22.703, 9.694, 21.327], [-25.223, 9.268, 21.327], [-27.742, 8.842, 21.327]]}, "notes_on_the_results": {"warnings": ["The ceramic itself would cleave for less than the work of adhesion, at 3.51 J/m²."]}, "run_times": ["search of a film's placings with PET-MAD (140 atoms): 345 s on 16 vCPUs (AMD EPYC).", "r²SCAN+rVV10 relaxation of a slab, 2 runs (140 atoms): 1,985 to 4,977 s each on 60 vCPUs (AMD EPYC, Intel Xeon).", "r²SCAN+rVV10 relaxation of a slab, 5 runs (68 to 72 atoms): 104 to 1,140 s each on 16 vCPUs (AMD EPYC, Intel Xeon)."]}